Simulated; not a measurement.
{"formula": "Ba5(BO3)3Br", "space_group": "C222_1", "property": "Pockels effect", "method": {"name": "r²SCAN perturbation theory for χ⁽²⁾, the Raman tensors, the Born charges and the vibrations at Γ, in a clamped cell at 0 K and at low optical frequency", "program": "The DFT code, with our own scripts for combining those by Veithen, Gonze and Ghosez's formula", "known_error": "In our tests on ten bulk crystals with gaps over 1.5 eV in r²SCAN, a main entry was typically 16% from the measured one and 0.6 to 1.3 times it, but three or four times off against films of AlN and GaN, and other entries were rougher."}, "notes": ["r is in Voigt's notation, with x, y and z along a, b and c. Symmetry gives the entries that aren't listed, and all change sign in the inverted crystal.", "Each largest value is over all polarisations of the light and directions of the field. The field's sense, which isn't given, is the one that makes r positive, and its parts' signs follow that.", "A field E changes the refractive index n by −n³rE/2.", "The remaining notes are on the crystal's structure and ground state.", "The gap in r²SCAN is typically 20 to 30% too narrow, by our tests."], "structure": {"cell": {"a": 10.537, "b": 14.842, "c": 8.071}, "sites": [["Ba", "4a", 0.2417, 0, 0], ["Ba", "4b", 0, 0.3599, 0.25], ["Ba", "4b", 0, 0.6385, 0.25], ["Ba", "8c", 0.1394, 0.1314, 0.4334], ["B", "4a", 0.6236, 0, 0], ["B", "8c", 0.192, 0.2091, 0.0299], ["O", "4a", 0.4913, 0, 0], ["O", "8c", 0.1201, 0.1489, 0.1198], ["O", "8c", 0.1402, 0.2914, 0.9861], ["O", "8c", 0.1829, 0.3124, 0.4878], ["O", "8c", 0.186, 0.4995, 0.8494], ["Br", "4b", 0, 0.9433, 0.25]], "relaxed_in": "r²SCAN", "starting_structure": "a calculated one from the Materials Project"}, "values": {"largest_r_pm_per_V": 0.07, "largest_n3r_pm_per_V": 0.41, "largest_n3r_over_the_permittivity_along_the_field_pm_per_V": 0.03, "of_the_largest_r": {"light_polarised": "at θ = 45° from z and φ = 0° from x", "field": "along b", "electrons_part_pm_per_V": 0.29, "ions_part_pm_per_V": -0.22, "clamped_permittivity_along_the_field": 11.9, "vibrations_that_give_most": [{"frequency_cm-1": 187, "part_pm_per_V": -0.54, "kinetic_energy": "80% on O and 13% on Ba"}, {"frequency_cm-1": 63, "part_pm_per_V": -0.33, "kinetic_energy": "75% on Ba and 15% on Br"}, {"frequency_cm-1": 173, "part_pm_per_V": 0.25, "kinetic_energy": "73% on O, 15% on Ba and 12% on B"}]}, "r_pm_per_V": {"r52": -0.07, "r41": -0.05, "r63": 0.03}, "electrons_parts_pm_per_V": {"r52": -0.29, "r41": -0.3, "r63": -0.29}, "ions_parts_pm_per_V": {"r52": 0.22, "r41": 0.25, "r63": 0.32}, "refractive_indices_for_light_polarised": {"along a": 1.787, "along b": 1.773, "along c": 1.769}}, "ground_state": {"method": "r²SCAN", "program": "dft", "energy_above_hull_meV_per_atom": 0, "magnetic_order": "none"}, "notes_on_the_results": {"notes": ["The electrons' response keeps r²SCAN's own gap, which is about 4.4 eV on its k-mesh, though a mesh can miss the band edges. The cell is clamped, as above its acoustic resonances, so the part that a piezoelectric strain adds is left out.", "An assumed error of 0.06 eV/Å² in the force constants could change the largest r by about 0.08 pm/V.", "The product n³r is largest for about the same light and field as r.", "The ratio of n³r to the clamped permittivity along the field is largest for about the same light and field as r."]}, "run_times": {"this_property": ["r²SCAN DFPT Raman tensors and χ⁽²⁾ with their ground state (36 atoms, 2×2×2 k-mesh, 3×3×3 k-mesh for the density and further k-points of its own for the field's response): 2.4 min on 16 vCPUs (AMD EPYC).", "r²SCAN DFPT Γ-point phonons, permittivity and Born charges with their ground state (36 atoms, 3×3×3 k-mesh, further k-points of its own for the field's response): 2.5 min on 16 vCPUs (AMD EPYC).", "Together these used 78 vCPU-minutes."]}}